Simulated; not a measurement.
{"formula": "Sc6Ru5Rh", "space_group": "Immm", "property": "electric field gradients and quadrupole couplings", "method": {"name": "r²SCAN", "program": "dft", "known_error": "In our tests on 74 crystals, 83 quadrupole couplings of various elements lay typically 10% from the measured ones, and within 25% four times in five, though small ones can be far off."}, "caution": "Some of these results are doubtful; see the notes after them.", "values": {"sites": null}, "structure": {"cell": {"a": 4.519, "b": 6.388, "c": 13.554}, "sites": [["Sc", "4g", 0, 0.2465, 0], ["Sc", "8l", 0, 0.2517, 0.3321], ["Ru", "2b", 0, 0.5, 0.5], ["Ru", "4i", 0, 0, 0.1667], ["Ru", "4j", 0.5, 0, 0.3344], ["Rh", "2c", 0.5, 0.5, 0]], "relaxed_in": "r²SCAN", "starting_structure": "a calculated one from the Alexandria database"}, "ground_state": {"method": "r²SCAN", "program": "dft", "energy_above_hull_meV_per_atom": 0, "magnetic_order": "none"}, "notes_on_the_results": {"notes": ["The gradients are for atoms at rest. Vzz is the tensor's principal value of largest size, in 10²¹ V/m², and η its asymmetry. C_Q is the size of eQVzz/h, for ⁴⁵Sc, which has spin 7/2 and Q = −220 mb (Stone, IAEA, INDC(NDS)-0833, 2021). A site's number counts its element's sites in the structure's order. None is given as a value, since a gradient at Sc didn't settle.", "The gradient at Sc1 didn't settle, since its Vzz of about +0.12 changes by 0.09 on a coarser mesh of k-points.", "The gradient at Sc2 didn't settle, since its Vzz of about +0.23 changes by 0.08 on a coarser mesh of k-points.", "Vzz at other sites: Ru1 +2.76, Ru2 +0.22, Ru3 −1.11, Rh +0.21 (with η = 0.85, so of unsure sign). Vzz at Ru2 and Rh is unsure, since it changes much with the k-points.", "At another element's site that isn't called unsure, a coarser mesh of k-points may change the gradient by up to a quarter, or by 0.04 × 10²¹ V/m² where it is small."]}, "run_times": {"this_property": ["r²SCAN single point with electric field gradients, 2 runs (12 atoms): 11 s (480 k-points) and 17 s (960 k-points) on 16 vCPUs (AMD EPYC)."]}}